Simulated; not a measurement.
{"material": "amorphous Ge₂₇Se₂₆Te₂₆S₂₁", "family": "selector and phase-change alloys", "design": {"base": "Se", "second": "Ge", "second_percent": 27, "third": "Te", "third_percent": 26, "fourth": "S", "fourth_percent": 21}, "nominal_atomic_percent": {"Ge": 27.0, "S": 21.0, "Se": 26.0, "Te": 26.0}, "method": "One cell of this glass, which learned potentials quenched from the melt and DFT then relaxed. One cell's values scatter about the glass's. The melts were cooled under a load, which was chosen to bring six trial glasses near their measured densities. So fast a quench leaves more disorder than a real glass has, and the composition may really crystallise or unmix. VASP then calculated the cells in r²SCAN+rVV10 at one k-point, without spin. A cell counts as relaxed if no force is over 0.15 eV/Å. A learned potential proposes how the ions follow a strain or a field, and directions in which it slides are pinned. That can leave one cell's modulus a fifth too high. The moduli are Voigt's averages, an upper bound. Neighbours are counted within 0.4 Å of the sum of their covalent radii but not across four-membered rings, and their means are over the atoms. The mean bond length averages each kind of bond's median. The formation energy is from the elements' crystals and molecules, whose runs had their own cutoff and k-meshes, with no correction. The electrons' responses are plain r²SCAN's. The spectrum is of independent electrons on a finer mesh, with the empty bands raised by HSE06's shift. Tauc's line is fitted where α is 100,000 to 400,000 per cm. The index is at 1550 nm, from that spectrum alone. The index leaves out the defects' absorption, below the Tauc gap or under 0.25 eV in r²SCAN. A nearly gapless cell's index can be a fifth from the others'.", "check_against_measurements": {"summary": "Against measurements on chalcogenide films and glasses, this method's mean error, and its root-mean-square error in a change, were: density 3% low and 4% (32 cases, and 1 with no value); Young's modulus 14% low and 20% (32 cases); index 7% high and 11% (18 cases); dielectric constant κ 4% high and 24% (8 cases, and 2 with no value); Tauc gap 22% low and 29% (27 cases). Over amorphous materials of all sorts, they were 1% high and 2% for 50 bond lengths, and 1% high and 13% for 53 coordination numbers. Between like materials the Tauc gap did no better than predicting no change. There were too few cases to judge dielectric constant κ. No formation energy or thermal conductivity was compared.", "properties": {"density": {"bar": "met", "least_change_taken_as_resolved": "10%"}, "Young's modulus": {"bar": "missed, with an error in a change of 20%, against a bar of 13% and 44% for predicting no change", "least_change_taken_as_resolved": "22%"}, "refractive index": {"bar": "missed, with an error in a change of 11%, against a bar of 3.5% and 22% for predicting no change", "least_change_taken_as_resolved": "13%"}, "mean bond length": {"bar": "missed, with an error in a change of 2.7% among films, against a bar of 2% and 22% for predicting no change", "least_change_taken_as_resolved": "4%"}, "mean coordination number": {"bar": "missed, with an error in a change of 13% (15% among films), against a bar of 10% and 69% for predicting no change", "least_change_taken_as_resolved": "17%"}}, "failed": {"Tauc gap, between like materials": "an error in a change of 29%, against a bar of 9% and 24% for predicting no change"}}, "atoms_in_the_cell": {"Ge": 27, "S": 21, "Se": 26, "Te": 26}, "density_g_per_cm3": 4.247, "youngs_modulus_gpa": 19.266, "mean_coordination": 2.58, "mean_bond_length_angstrom": 2.434, "formation_energy_ev_per_atom": -0.142, "static_dielectric_constant": 11.672, "refractive_index": 2.828, "tauc_gap_ev": 1.122, "bulk_modulus_gpa": 14.237, "shear_modulus_gpa": 7.558, "electronic_dielectric_constant": 7.643, "hse06_gap_between_levels_at_gamma_ev": 1.065, "failures": [], "structure_from_the_learned_potential": {"cubic_cell_side_angstrom": 14.582, "positions_angstrom": {"Ge": [[13.055, 9.085, 2.942], [4.094, 2.564, 2.492], [12.747, 0.92, 14.483], [7.636, 12.247, 11.897], [10.461, 9.364, 0.554], [14.308, 1.305, 8.501], [13.139, 0.583, 2.859], [2.03, 14.542, 3.553], [0.062, 12.83, 8.676], [13.16, 5.995, 5.274], [6.791, 1.661, 10.308], [3.176, 8.601, 11.697], [9.767, 10.042, 6.976], [10.058, 10.95, 3.602], [7.152, 4.291, 2.754], [9.15, 2.051, 2.3], [2.352, 3.708, 13.773], [12.248, 1.034, 11.4], [0.99, 9.605, 9.464], [3.774, 5.687, 13.262], [8.424, 13.433, 6.169], [12.22, 10.373, 9.308], [11.88, 3.852, 3.586], [5.223, 14.079, 4.522], [3.918, 11.7, 2.425], [4.29, 3.099, 11.055], [9.402, 0.407, 9.275]], "S": [[10.871, 3.649, 1.684], [12.947, 2.476, 9.852], [11.742, 14.186, 1.401], [8.934, 10.497, 1.725], [9.561, 9.237, 4.925], [9.89, 0.246, 7.124], [2.296, 7.386, 13.337], [6.519, 0.036, 6.248], [5.76, 12.096, 3.674], [4.902, 4.499, 3.189], [13.606, 8.574, 9.341], [3.183, 13.965, 5.385], [8.304, 3.154, 4.232], [14.249, 1.802, 1.315], [10.98, 13.992, 10.472], [13.446, 11.931, 10.348], [11.775, 10.995, 7.202], [3.575, 2.185, 0.316], [5.637, 0.979, 2.89], [13.885, 4.905, 3.474], [12.26, 11.16, 3.341]], "Se": [[13.273, 14.133, 7.282], [10.351, 9.925, 10.55], [5.947, 2.069, 12.442], [11.264, 2.261, 13.188], [2.04, 2.333, 3.639], [11.921, 10.947, 14.113], [3.952, 5.52, 6.907], [4.657, 5.441, 11.066], [4.971, 2.324, 8.928], [8.033, 6.5, 2.563], [7.526, 3.207, 0.741], [2.508, 7.79, 9.539], [1.379, 14.555, 9.617], [9.42, 13.228, 4.033], [8.914, 2.639, 9.864], [7.938, 11.495, 7.395], [10.903, 5.282, 5.223], [1.349, 11.116, 7.663], [2.117, 2.522, 11.717], [12.11, 1.732, 4.636], [13.894, 14.48, 12.675], [14.513, 13.555, 3.918], [13.589, 8.342, 5.172], [2.854, 13.608, 1.522], [11.479, 7.681, 1.909], [7.283, 13.909, 9.838]], "Te": [[2.182, 10.398, 3.888], [3.789, 12.382, 10.775], [5.76, 8.874, 11.865], [4.815, 10.447, 0.344], [9.289, 8.149, 8.659], [14.487, 4.535, 14.255], [0.997, 3.031, 7.024], [9.027, 8.085, 13.399], [9.399, 13.66, 13.315], [7.843, 6.479, 6.531], [10.253, 5.635, 13.379], [0.571, 9.321, 1.36], [5.814, 6.546, 0.014], [6.265, 7.715, 3.977], [13.593, 9.106, 13.529], [5.6, 7.208, 7.927], [2.161, 7.21, 6.159], [5.575, 13.123, 13.547], [11.716, 5.559, 11.077], [7.596, 13.916, 0.755], [4.247, 7.91, 1.862], [1.627, 10.76, 11.875], [14.298, 5.37, 7.61], [5.401, 10.538, 9.633], [4.073, 9.261, 5.752], [14.327, 6.026, 11.908]]}}, "structure_relaxed_by_dft": {"cubic_cell_side_angstrom": 14.628, "positions_angstrom": {"Ge": [[13.047, 9.031, 3.003], [4.164, 2.541, 2.419], [12.72, 0.899, 14.505], [7.615, 11.993, 12.003], [10.506, 9.414, 0.579], [14.253, 1.324, 8.552], [13.234, 0.523, 2.826], [2.1, 14.568, 3.525], [0.029, 12.883, 8.729], [13.19, 5.978, 5.309], [6.833, 1.762, 10.26], [3.132, 8.569, 11.795], [9.759, 10.143, 7.055], [10.139, 11.002, 3.663], [7.197, 4.312, 2.741], [9.237, 2.097, 2.181], [2.341, 3.732, 13.808], [12.179, 1.018, 11.417], [0.962, 9.597, 9.492], [3.781, 5.711, 13.397], [8.515, 13.552, 6.163], [12.227, 10.434, 9.378], [11.966, 3.828, 3.553], [5.343, 14.147, 4.43], [4.022, 11.705, 2.461], [4.316, 3.217, 11.049], [9.427, 0.484, 9.239]], "S": [[10.946, 3.769, 1.641], [12.889, 2.508, 9.887], [11.837, 14.127, 1.387], [9.02, 10.581, 1.783], [9.541, 9.333, 5.0], [9.931, 0.393, 7.076], [2.248, 7.377, 13.446], [6.628, 0.147, 6.128], [5.893, 12.137, 3.655], [4.943, 4.46, 3.206], [13.604, 8.615, 9.368], [3.311, 14.038, 5.337], [8.347, 3.092, 4.166], [14.248, 1.802, 1.273], [11.007, 14.047, 10.37], [13.461, 11.999, 10.421], [11.789, 11.064, 7.266], [3.599, 2.182, 0.241], [5.692, 0.897, 2.672], [13.961, 4.914, 3.501], [12.347, 11.155, 3.347]], "Se": [[13.305, 14.159, 7.295], [10.379, 9.929, 10.645], [5.957, 2.123, 12.397], [11.108, 2.126, 13.242], [2.104, 2.312, 3.573], [12.085, 10.85, 14.119], [3.935, 5.655, 7.067], [4.716, 5.558, 11.204], [5.025, 2.526, 8.897], [8.074, 6.522, 2.657], [7.573, 3.294, 0.687], [2.453, 7.766, 9.634], [1.302, 0.018, 9.673], [9.501, 13.281, 4.033], [8.985, 2.72, 9.885], [7.991, 11.675, 7.479], [10.966, 5.158, 5.272], [1.333, 11.162, 7.728], [2.132, 2.637, 11.693], [12.163, 1.687, 4.578], [13.889, 14.575, 12.675], [0.009, 13.571, 3.919], [13.483, 8.349, 5.26], [2.914, 13.575, 1.514], [11.446, 7.672, 1.931], [7.317, 14.099, 9.783]], "Te": [[2.302, 10.439, 3.998], [3.63, 12.44, 10.922], [5.711, 9.041, 11.806], [4.897, 10.399, 0.399], [9.291, 8.203, 8.7], [14.499, 4.573, 14.258], [0.916, 3.012, 7.056], [8.947, 8.24, 13.49], [9.541, 12.927, 13.499], [7.877, 6.572, 6.517], [10.091, 5.758, 13.324], [0.56, 9.166, 1.497], [5.805, 6.6, 0.097], [6.328, 7.702, 4.117], [13.7, 8.896, 13.734], [5.707, 7.147, 8.124], [2.21, 7.396, 6.208], [5.685, 13.107, 13.65], [11.66, 5.533, 11.099], [7.764, 14.159, 0.573], [4.262, 7.933, 1.958], [1.556, 10.743, 11.901], [14.47, 5.452, 7.596], [5.109, 10.594, 9.576], [4.173, 9.428, 5.865], [14.277, 5.998, 11.867]]}}, "run_times": ["melt and quench on a learned NEP in LAMMPS, and an anneal on PET-MAD-S 1.6, 6 runs (100 atoms): 989 to 1,178 s each on 4 vCPUs (AMD EPYC).", "r²SCAN+rVV10 relaxation in VASP, 6 runs (100 atoms): 787 to 1,334 s each on 16 vCPUs (AMD EPYC, Intel Xeon).", "r²SCAN response to a field in VASP, 4 runs (100 atoms): 2,172 to 6,740 s each on 16 vCPUs (AMD EPYC).", "r²SCAN+rVV10 force constants in VASP, 4 runs (100 atoms): 584 to 649 s each on 16 vCPUs (AMD EPYC, Intel Xeon).", "r²SCAN+rVV10 elastic constants in VASP, 6 runs (100 atoms): 798 to 1,994 s each on 16 vCPUs (AMD EPYC, Intel Xeon).", "HSE06 levels in VASP, 4 runs (100 atoms): 144 to 190 s each on 16 vCPUs (AMD EPYC, Intel Xeon).", "r²SCAN optical spectrum in VASP, 4 runs (100 atoms): 410 to 1,403 s each on 16 vCPUs (AMD EPYC, Intel Xeon)."]}